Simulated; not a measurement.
{"formula": "RbFeCr2O8", "space_group": "Pnma", "property": "magnetic ground state among collinear orders", "method": {"name": "r²SCAN+U (U = 2.5 eV on Fe and 1 eV on Cr)", "program": "dft", "known_error": "On oxides and halides with a U in our tests, it told rightly whether a magnet has a net moment or is an antiferromagnet in 158 of 184, missed measured ordered moments by 0.3 μB on average, and gave an order to 10 of 11 that really have none. Its competing phases and elements may have used any of our builds. Put on one zero, their energies agreed within 0.13 meV per atom in nine of ten, but about one magnetic run in fifty ended in another state."}, "notes": ["The moments are spins alone, and a site's is that within a sphere whose radius is about 0.4 of its atom's shortest bond.", "A label such as O1 counts that element's sites, in the structure's order.", "In our tests on oxides, the gap in r²SCAN with a U missed measured ones by 0.5 eV on average, and was about as often too wide as too narrow."], "caution": "Some of these results are doubtful; see the notes after them.", "values": {"magnetic_order": "antiferromagnetic", "kind_of_order_is_decided_in_this_method": true, "net_moment_μB_per_formula_unit": 0.0, "site_moments_μB": {"Fe": [3.99, -3.99], "O1": [0.03, -0.03], "O2": [0.05, -0.05], "O5": [0.06, -0.06], "O6": [0.05, -0.05]}, "list_of_orders": [{"order": "the ground state's order (spins opposed in all of the Fe–Fe pairs at 5.35 Å, none at 5.47 Å and all at 5.84 Å)", "energy_meV_per_magnetic_atom": -5.7}, {"order": "spins opposed in all of the Fe–Fe pairs at 5.35 Å, none at 5.47 Å and half at 5.84 Å", "energy_meV_per_magnetic_atom": -4.1}, {"order": "spins opposed in none of the Fe–Fe pairs at 5.35 Å, none at 5.47 Å and all at 5.84 Å", "energy_meV_per_magnetic_atom": -3.3}, {"order": "spins opposed in half of the Fe–Fe pairs at 5.35 Å, none at 5.47 Å and half at 5.84 Å", "energy_meV_per_magnetic_atom": -2.9}, {"order": "parallel spins", "energy_meV_per_magnetic_atom": 0}]}, "structure": {"cell": {"a": 14.593, "b": 5.467, "c": 8.803}, "sites": [["Rb", "4c", 0.1221, 0.25, 0.0487], ["Fe", "4c", 0.1576, 0.25, 0.506], ["Cr", "4c", 0.3373, 0.25, 0.2545], ["Cr", "4c", 0.4359, 0.25, 0.8155], ["O", "4c", 0.0298, 0.25, 0.5822], ["O", "4c", 0.2862, 0.25, 0.4239], ["O", "4c", 0.4448, 0.25, 0.28], ["O", "4c", 0.4594, 0.25, 0.6379], ["O", "8d", 0.1259, 0.5029, 0.3536], ["O", "8d", 0.1941, 0.5041, 0.6576]], "relaxed_in": "r²SCAN+U (U = 2.5 eV on Fe and 1 eV on Cr)", "starting_structure": "a calculated one from the Materials Project"}, "ground_state": {"method": "r²SCAN+U", "program": "dft", "energy_above_hull_meV_per_atom": 0}, "notes_on_the_results": {"notes": ["By their coarse meshes of k-points, the list's energies can be several meV off.", "Spins are opposed in all of the Fe–Fe pairs at 5.35 Å and in none at 5.47 Å. The spins form alternating (010) layers, 2.7 Å apart.", "This is the lowest state found from nine collinear starts. The list's distances and energies, per Fe, are from rougher runs with fewer k-points, on the structure relaxed from parallel spins. With the full k-points, and relaxed only where that promised a gain, this state lies 5.7 meV per Fe below parallel spins. Relaxing this order promised next to no gain, so its structure is the one to which the parallel start relaxed. The list leaves out further states, from −2.8 up."]}}